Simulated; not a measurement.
{"material": "amorphous Al₁O₁.₂₉N₀.₁₄ on Si₃Ge", "family": "amorphous insulators on silicon, germanium and other cubic channels", "design": {"channel": "Si3Ge", "host": "Al", "guest": "Al", "share": 0.1, "nitrogen": 0.1}, "what": "one periodic stack of amorphous Al₁O₁.₂₉N₀.₁₄ and Si₃Ge(001), with two interfaces", "formula": "Al58Ge24N10O88Si64", "method": "A stack is periodic, with two abrupt interfaces on Si₃Ge(001), and has no native oxide, interlayer, hydrogen or fixed charge. The insulator has just enough extra anions to take the electrons of the faces' cut bonds. The channel is an unstrained, ordered cell of eight atoms, and not a random alloy. The insulator was melted and quenched between the faces by the learned potential PET-MAD, with every mass set to 25 u, under restraints that keep the channel whole, its back bonds free of anions, the anions apart and the film unpolarised. Then r²SCAN relaxed it for up to about eight steps at one k-point, with the channel's inner planes held, and lined up the two sides by the potentials at their atoms. The insulator's edges are medians over 6 cells of the glass alone, which PET-MAD quenched and r²SCAN relaxed. They are from PBE0 with 1/ε∞ of exact exchange, in one snapshot of PET-MAD's zero-point and 300 K vibrations. The channel's edges are HSE06's at r²SCAN's lattice, with the valence edge raised as spin–orbit coupling raises r²SCAN's. The code is our DFT code, but for the channel's lattice and spin–orbit shift and the glass's ε∞, which are VASP's.", "check_against_measurements": {"summary": "This method failed its check, against internal photoemission from one group on 12 channels and photoemission from seven groups on silicon. Between channels, a change in the insulator's conduction edge over the channel's valence edge was 0.68 eV off (root mean square), where 0.5 was allowed and predicting no change gives 0.70. A change of insulator was 0.69 eV off for electrons, against 0.64, and 0.87 for holes, against 0.92. Without silica, both were about twice as far off as predicting no change. Against internal photoemission, the conduction edges of insulators other than silica lay 0.5 eV too low on silicon, on average, and 0.5 eV too high on germanium. Barriers for holes were 0.7 eV too high on average, and Al₂O₃'s and HfO₂'s on silicon 0.9 to 2.3 eV too high. Nine of the alloy channels weren't compared, SiGe among them. The channel's gap, which the barrier for electrons subtracts, is unchecked, as are the density, the permittivity and the bonds.", "properties": {}}, "caveats": ["The potential feels no long-range field, and it sets where the ions near the interface end up, and so the interface's dipole. Melting eight pairs again in r²SCAN moved their mean barriers by up to 0.7 eV, and the standard errors leave that out.", "A stack has a gap if r²SCAN gives it over 0.3 eV at its one k-point. The others are averaged in, and the mean is unsound if they are the majority.", "By our own rule, a cell is partly crystallised if its cations' strongest Bragg peak is over half a perfect crystal's. Glassy ones have 0.15 to 0.4 of it, and some lie between.", "The hybrid's gaps of these glasses can miss those of real films by about 2 eV either way. Silica's is 9.9 eV against a measured 8.9 (Afanas'ev and Stesmans, 2000)."], "against_photoemission": "This very pair wasn't compared. In the check's Al₂O₃ on Si, the insulator's conduction edge over the channel's valence edge is 1.37 eV below the median of 4 series of measurements (whose values span 0.6 eV), and the barrier for holes is 1.87 eV above the median of 6 series of measurements (whose values span 1.0 eV). Nitrogen moves the valence edge, and this design may miss by another amount.", "this_stack": {"electron_barrier_ev": null, "hole_barrier_ev": null, "r2scan_gap_at_one_k_point_ev": 0.689}, "mean_of_all_stacks": {"electron_barrier_ev": null, "hole_barrier_ev": null, "percent_with_a_gap": 80.0}, "partly_crystallised": false, "strongest_bragg_peak_of_the_cations": 0.233, "mean_atom_of_the_channel_faces": {"bonds_to_insulator_anions": 1.938, "bonds_to_insulator_cations": 0.125, "bonds_along_the_face": 0.0, "share_with_under_four_bonds": 0.062}, "largest_force_left_ev_angstrom": 0.074, "quench_ps": 13.8, "structure_from_learned_potential": {"lattice_angstrom": [[10.99, 0.0, 0.0], [0.0, 10.99, 0.0], [0.0, 0.0, 30.698]], "sites_fractional": [["Si", 0.0179, 0.0316, 0.4546], ["Si", 0.242, 0.2192, 0.448], ["Si", 0.025, 0.5047, 0.4359], ["Si", 0.2175, 0.7145, 0.4526], ["Si", 0.5256, 0.018, 0.4473], ["Si", 0.724, 0.2341, 0.4485], ["Si", 0.5256, 0.5354, 0.4501], ["Si", 0.75, 0.7265, 0.4509], ["Ge", 0.1448, 0.364, 0.3998], ["Si", 0.3808, 0.1177, 0.4026], ["Ge", 0.1179, 0.8736, 0.4104], ["Si", 0.3775, 0.6345, 0.4064], ["Ge", 0.6174, 0.3794, 0.4057], ["Si", 0.881, 0.1352, 0.4067], ["Ge", 0.6357, 0.8708, 0.4065], ["Si", 0.8799, 0.6252, 0.4009], ["Si", 0.0016, 0.2518, 0.358], ["Ge", 0.2484, 0.9937, 0.3598], ["Si", 0.0004, 0.7551, 0.3587], ["Ge", 0.2619, 0.5052, 0.3577], ["Si", 0.4968, 0.2505, 0.3586], ["Ge", 0.7567, 0.0032, 0.3601], ["Si", 0.5021, 0.7543, 0.3598], ["Ge", 0.7499, 0.4988, 0.3581], ["Si", 0.1236, 0.1264, 0.3133], ["Si", 0.3764, 0.3736, 0.3133], ["Si", 0.1236, 0.6264, 0.3133], ["Si", 0.3764, 0.8736, 0.3133], ["Si", 0.6236, 0.1264, 0.3133], ["Si", 0.8764, 0.3736, 0.3133], ["Si", 0.6236, 0.6264, 0.3133], ["Si", 0.8764, 0.8736, 0.3133], ["Si", 0.9986, 0.0014, 0.2695], ["Si", 0.2514, 0.2486, 0.2695], ["Si", 0.9986, 0.5014, 0.2695], ["Si", 0.2514, 0.7486, 0.2695], ["Si", 0.4986, 0.0014, 0.2695], ["Si", 0.7514, 0.2486, 0.2695], ["Si", 0.4986, 0.5014, 0.2695], ["Si", 0.7514, 0.7486, 0.2695], ["Ge", 0.1236, 0.3736, 0.2247], ["Si", 0.3764, 0.1264, 0.2247], ["Ge", 0.1236, 0.8736, 0.2247], ["Si", 0.3764, 0.6264, 0.2247], ["Ge", 0.6236, 0.3736, 0.2247], ["Si", 0.8764, 0.1264, 0.2247], ["Ge", 0.6236, 0.8736, 0.2247], ["Si", 0.8764, 0.6264, 0.2247], ["Si", 0.9986, 0.2486, 0.179], ["Ge", 0.2514, 0.0014, 0.179], ["Si", 0.9986, 0.7486, 0.179], ["Ge", 0.2514, 0.5014, 0.179], ["Si", 0.4986, 0.2486, 0.179], ["Ge", 0.7514, 0.0014, 0.179], ["Si", 0.4986, 0.7486, 0.179], ["Ge", 0.7514, 0.5014, 0.179], ["Si", 0.1236, 0.1264, 0.1343], ["Si", 0.3764, 0.3736, 0.1343], ["Si", 0.1236, 0.6264, 0.1343], ["Si", 0.3764, 0.8736, 0.1343], ["Si", 0.6236, 0.1264, 0.1343], ["Si", 0.8764, 0.3736, 0.1343], ["Si", 0.6236, 0.6264, 0.1343], ["Si", 0.8764, 0.8736, 0.1343], ["Si", 0.9992, 0.0037, 0.0899], ["Si", 0.2549, 0.2455, 0.0889], ["Si", 0.9974, 0.5018, 0.0882], ["Si", 0.2531, 0.7495, 0.0898], ["Si", 0.4963, 0.0064, 0.0892], ["Si", 0.7488, 0.2573, 0.0882], ["Si", 0.5032, 0.498, 0.092], ["Si", 0.7504, 0.7493, 0.0915], ["Ge", 0.121, 0.3659, 0.0454], ["Si", 0.3935, 0.1416, 0.0396], ["Ge", 0.1358, 0.883, 0.0446], ["Si", 0.3881, 0.626, 0.0493], ["Ge", 0.6221, 0.3856, 0.0399], ["Si", 0.8729, 0.1303, 0.0456], ["Ge", 0.6202, 0.8718, 0.0493], ["Si", 0.8804, 0.6407, 0.0439], ["Si", 0.0194, 0.2207, 0.999], ["Ge", 0.2685, 0.0101, 0.9946], ["Si", 0.9713, 0.8027, 0.0041], ["Ge", 0.2645, 0.4924, 0.0071], ["Si", 0.4825, 0.2973, 0.9875], ["Ge", 0.7458, 0.9954, 0.0031], ["Si", 0.5139, 0.7394, 0.0016], ["Ge", 0.7203, 0.5568, 0.9988], ["Al", 0.3465, 0.2826, 0.6795], ["O", 0.6826, 0.6832, 0.7311], ["O", 0.4071, 0.6546, 0.6422], ["Al", 0.4509, 0.5402, 0.5483], ["O", 0.3634, 0.0003, 0.7688], ["O", 0.2421, 0.5237, 0.7415], ["O", 0.5056, 0.2978, 0.669], ["Al", 0.3073, 0.7803, 0.6411], ["Al", 0.8153, 0.2636, 0.6407], ["O", 0.7307, 0.1042, 0.8783], ["N", 0.4367, 0.4439, 0.7997], ["Al", 0.3131, 0.5649, 0.6875], ["O", 0.3844, 0.2045, 0.8195], ["Al", 0.6866, 0.2096, 0.5489], ["O", 0.6514, 0.9118, 0.543], ["Al", 0.9179, 0.313, 0.9029], ["O", 0.4049, 0.8158, 0.9786], ["Al", 0.7934, 0.8361, 0.8361], ["Al", 0.8468, 0.6905, 0.719], ["O", 0.1126, 0.4886, 0.6025], ["Al", 0.381, 0.8533, 0.9234], ["Al", 0.0245, 0.746, 0.7949], ["O", 0.8458, 0.526, 0.7177], ["Al", 0.6065, 0.2024, 0.7002], ["Al", 0.7977, 0.8041, 0.6251], ["Al", 0.6649, 0.7517, 0.5421], ["O", 0.4555, 0.5408, 0.7175], ["Al", 0.4265, 0.5298, 0.8534], ["O", 0.6188, 0.3297, 0.8459], ["O", 0.3338, 0.251, 0.7368], ["O", 0.5477, 0.6596, 0.566], ["N", 0.2524, 0.7659, 0.8986], ["O", 0.87, 0.9707, 0.814], ["Al", 0.2607, 0.4392, 0.5987], ["O", 0.9144, 0.1416, 0.6298], ["O", 0.2977, 0.5688, 0.5627], ["Al", 0.8126, 0.5297, 0.6603], ["O", 0.0156, 0.7644, 0.9538], ["Al", 0.2044, 0.6996, 0.5517], ["O", 0.1818, 0.5721, 0.9685], ["O", 0.4324, 0.741, 0.755], ["Al", 0.9312, 0.0078, 0.6649], ["Al", 0.9419, 0.0515, 0.7695], ["O", 0.222, 0.2228, 0.8941], ["O", 0.5657, 0.2048, 0.7568], ["O", 0.9608, 0.287, 0.5574], ["O", 0.0908, 0.0981, 0.7879], ["Al", 0.3715, 0.8766, 0.732], ["Al", 0.1011, 0.8088, 0.7035], ["O", 0.6333, 0.1204, 0.4612], ["Al", 0.576, 0.3826, 0.6258], ["O", 0.7622, 0.3423, 0.9046], ["Al", 0.4867, 0.0035, 0.5459], ["O", 0.0942, 0.0503, 0.5829], ["Al", 0.6359, 0.9763, 0.9045], ["O", 0.31, 0.1461, 0.6448], ["O", 0.8872, 0.4088, 0.6343], ["O", 0.3667, 0.3873, 0.98], ["Al", 0.3809, 0.5865, 0.7704], ["O", 0.1298, 0.129, 0.4657], ["O", 0.6561, 0.8121, 0.8109], ["Al", 0.1709, 0.3737, 0.8735], ["Al", 0.2329, 0.1333, 0.5909], ["N", 0.8776, 0.9112, 0.9836], ["Al", 0.6277, 0.2275, 0.8943], ["O", 0.5635, 0.0691, 0.6694], ["Al", 0.914, 0.8828, 0.926], ["O", 0.1065, 0.6093, 0.8063], ["Al", 0.8326, 0.4386, 0.7686], ["Al", 0.1393, 0.6812, 0.9328], ["Al", 0.1185, 0.4757, 0.7763], ["O", 0.9855, 0.3872, 0.7661], ["O", 0.0438, 0.7315, 0.5571], ["O", 0.749, 0.2946, 0.5017], ["O", 0.6367, 0.6306, 0.4655], ["O", 0.8716, 0.1898, 0.7893], ["O", 0.0458, 0.9736, 0.9036], ["O", 0.5696, 0.5676, 0.8768], ["O", 0.1273, 0.1243, 0.9806], ["O", 0.3219, 0.2771, 0.487], ["O", 0.5641, 0.9066, 0.727], ["Al", 0.3163, 0.3311, 0.7917], ["O", 0.7774, 0.6981, 0.5812], ["Al", 0.5621, 0.6563, 0.6268], ["O", 0.2047, 0.88, 0.74], ["N", 0.1673, 0.3501, 0.8132], ["O", 0.9671, 0.2066, 0.8616], ["O", 0.9011, 0.5094, 0.5462], ["O", 0.9581, 0.0473, 0.7159], ["O", 0.5461, 0.277, 0.9417], ["Al", 0.9499, 0.1256, 0.5731], ["O", 0.2108, 0.7008, 0.6788], ["O", 0.9477, 0.9923, 0.4994], ["O", 0.8228, 0.4797, 0.8252], ["Al", 0.9251, 0.5793, 0.8633], ["N", 0.8037, 0.7649, 0.5028], ["O", 0.2626, 0.0075, 0.8481], ["O", 0.7884, 0.5928, 0.8969], ["O", 0.5114, 0.098, 0.8856], ["O", 0.0469, 0.8913, 0.6531], ["O", 0.8577, 0.6855, 0.6597], ["O", 0.9676, 0.2625, 0.9529], ["O", 0.2617, 0.2896, 0.5756], ["Al", 0.0281, 0.2514, 0.8044], ["O", 0.2226, 0.8137, 0.594], ["Al", 0.4236, 0.0263, 0.6439], ["O", 0.952, 0.41, 0.4668], ["O", 0.4679, 0.4164, 0.5849], ["Al", 0.3567, 0.1233, 0.872], ["Al", 0.8989, 0.6737, 0.5428], ["Al", 0.887, 0.3735, 0.5142], ["Al", 0.4238, 0.1408, 0.7694], ["Al", 0.5899, 0.7855, 0.7627], ["N", 0.6226, 0.6656, 0.9695], ["O", 0.3482, 0.6485, 0.8238], ["Al", 0.5713, 0.3467, 0.7923], ["O", 0.4624, 0.9485, 0.5983], ["O", 0.4644, 0.9659, 0.4907], ["O", 0.6572, 0.0354, 0.9582], ["N", 0.7706, 0.8528, 0.8954], ["O", 0.1195, 0.8548, 0.8206], ["Al", 0.3795, 0.2333, 0.5367], ["O", 0.6321, 0.7944, 0.6403], ["Al", 0.9811, 0.4273, 0.5886], ["O", 0.1143, 0.6045, 0.461], ["O", 0.2586, 0.7486, 0.5016], ["O", 0.5341, 0.1723, 0.5438], ["O", 0.2935, 0.4228, 0.6571], ["Al", 0.6148, 0.5361, 0.7154], ["O", 0.4741, 0.4894, 0.4965], ["O", 0.8016, 0.0989, 0.5508], ["O", 0.0634, 0.647, 0.884], ["O", 0.7908, 0.9304, 0.6638], ["Al", 0.1698, 0.896, 0.8745], ["O", 0.6695, 0.4274, 0.7562], ["O", 0.749, 0.252, 0.6899], ["Al", 0.1485, 0.0981, 0.923], ["O", 0.5349, 0.8396, 0.9043], ["Al", 0.064, 0.8763, 0.5938], ["O", 0.2783, 0.4953, 0.8787], ["Al", 0.6343, 0.9217, 0.677], ["Al", 0.8163, 0.9395, 0.5312], ["Al", 0.2108, 0.6425, 0.8547], ["O", 0.8971, 0.9015, 0.5847], ["Al", 0.8453, 0.1156, 0.8411], ["O", 0.8971, 0.7153, 0.8274], ["Al", 0.203, 0.9767, 0.7913], ["N", 0.2895, 0.0019, 0.9341], ["Al", 0.659, 0.7072, 0.9081], ["N", 0.977, 0.7657, 0.7391], ["O", 0.0164, 0.4279, 0.8843], ["Al", 0.7056, 0.4659, 0.8702], ["N", 0.6437, 0.5209, 0.653], ["O", 0.3637, 0.9015, 0.6738], ["O", 0.6952, 0.2891, 0.6001], ["O", 0.3312, 0.0837, 0.5506]]}, "structure_after_r2scan": {"lattice_angstrom": [[10.99, 0.0, 0.0], [0.0, 10.99, 0.0], [0.0, 0.0, 30.698]], "sites_fractional": [["Si", 0.0121, 0.0278, 0.4547], ["Si", 0.237, 0.2129, 0.4465], ["Si", 0.0205, 0.501, 0.4363], ["Si", 0.2131, 0.7103, 0.4527], ["Si", 0.5214, 0.0121, 0.4464], ["Si", 0.718, 0.2284, 0.4483], ["Si", 0.5211, 0.5311, 0.45], ["Si", 0.7467, 0.7207, 0.4506], ["Ge", 0.141, 0.3618, 0.4001], ["Si", 0.3779, 0.1138, 0.4018], ["Ge", 0.1137, 0.87, 0.411], ["Si", 0.3738, 0.6317, 0.4069], ["Ge", 0.6147, 0.3765, 0.4058], ["Si", 0.8779, 0.1335, 0.4071], ["Ge", 0.6348, 0.8673, 0.4064], ["Si", 0.8776, 0.6218, 0.4007], ["Si", 0.9991, 0.2495, 0.3578], ["Ge", 0.245, 0.9908, 0.3593], ["Si", 0.9981, 0.7525, 0.3584], ["Ge", 0.2594, 0.503, 0.3576], ["Si", 0.4946, 0.248, 0.3582], ["Ge", 0.7551, 0.0022, 0.3598], ["Si", 0.4998, 0.7514, 0.3596], ["Ge", 0.7476, 0.4965, 0.3578], ["Si", 0.1236, 0.1264, 0.3133], ["Si", 0.3764, 0.3736, 0.3133], ["Si", 0.1236, 0.6264, 0.3133], ["Si", 0.3764, 0.8736, 0.3133], ["Si", 0.6236, 0.1264, 0.3133], ["Si", 0.8764, 0.3736, 0.3133], ["Si", 0.6236, 0.6264, 0.3133], ["Si", 0.8764, 0.8736, 0.3133], ["Si", 0.9986, 0.0014, 0.2695], ["Si", 0.2514, 0.2486, 0.2695], ["Si", 0.9986, 0.5014, 0.2695], ["Si", 0.2514, 0.7486, 0.2695], ["Si", 0.4986, 0.0014, 0.2695], ["Si", 0.7514, 0.2486, 0.2695], ["Si", 0.4986, 0.5014, 0.2695], ["Si", 0.7514, 0.7486, 0.2695], ["Ge", 0.1236, 0.3736, 0.2247], ["Si", 0.3764, 0.1264, 0.2247], ["Ge", 0.1236, 0.8736, 0.2247], ["Si", 0.3764, 0.6264, 0.2247], ["Ge", 0.6236, 0.3736, 0.2247], ["Si", 0.8764, 0.1264, 0.2247], ["Ge", 0.6236, 0.8736, 0.2247], ["Si", 0.8764, 0.6264, 0.2247], ["Si", 0.9986, 0.2486, 0.179], ["Ge", 0.2514, 0.0014, 0.179], ["Si", 0.9986, 0.7486, 0.179], ["Ge", 0.2514, 0.5014, 0.179], ["Si", 0.4986, 0.2486, 0.179], ["Ge", 0.7514, 0.0014, 0.179], ["Si", 0.4986, 0.7486, 0.179], ["Ge", 0.7514, 0.5014, 0.179], ["Si", 0.1236, 0.1264, 0.1343], ["Si", 0.3764, 0.3736, 0.1343], ["Si", 0.1236, 0.6264, 0.1343], ["Si", 0.3764, 0.8736, 0.1343], ["Si", 0.6236, 0.1264, 0.1343], ["Si", 0.8764, 0.3736, 0.1343], ["Si", 0.6236, 0.6264, 0.1343], ["Si", 0.8764, 0.8736, 0.1343], ["Si", 0.999, 0.0029, 0.0893], ["Si", 0.2527, 0.2456, 0.0886], ["Si", 0.997, 0.5, 0.0885], ["Si", 0.2521, 0.7489, 0.0901], ["Si", 0.4955, 0.0066, 0.0895], ["Si", 0.7488, 0.2567, 0.0886], ["Si", 0.5023, 0.498, 0.092], ["Si", 0.7464, 0.7508, 0.0911], ["Ge", 0.1165, 0.364, 0.0444], ["Si", 0.3894, 0.1384, 0.0393], ["Ge", 0.133, 0.8779, 0.0436], ["Si", 0.3833, 0.6226, 0.0496], ["Ge", 0.6193, 0.3799, 0.0402], ["Si", 0.8684, 0.1284, 0.0452], ["Ge", 0.6142, 0.8711, 0.0481], ["Si", 0.8789, 0.6381, 0.0442], ["Si", 0.0153, 0.2158, 0.9989], ["Ge", 0.2632, 0.0071, 0.995], ["Si", 0.9669, 0.7986, 0.0039], ["Ge", 0.2618, 0.4889, 0.0073], ["Si", 0.4765, 0.2922, 0.9886], ["Ge", 0.7422, 0.9936, 0.0028], ["Si", 0.5061, 0.7355, 0.0021], ["Ge", 0.7093, 0.5597, 0.0037], ["Al", 0.337, 0.2671, 0.6792], ["O", 0.6717, 0.6686, 0.7318], ["O", 0.3969, 0.6398, 0.6419], ["Al", 0.4421, 0.5318, 0.5479], ["O", 0.3527, 0.9866, 0.7686], ["O", 0.2309, 0.5108, 0.7415], ["O", 0.496, 0.284, 0.6691], ["Al", 0.2978, 0.7655, 0.6414], ["Al", 0.8055, 0.2507, 0.6394], ["O", 0.7174, 0.0928, 0.8762], ["N", 0.4259, 0.4311, 0.7996], ["Al", 0.3024, 0.5493, 0.6873], ["O", 0.3745, 0.1913, 0.8194], ["Al", 0.6766, 0.198, 0.5481], ["O", 0.6435, 0.8981, 0.5419], ["Al", 0.9084, 0.3006, 0.9018], ["O", 0.397, 0.8079, 0.9781], ["Al", 0.7832, 0.8242, 0.836], ["Al", 0.8356, 0.6768, 0.7189], ["O", 0.111, 0.4669, 0.6025], ["Al", 0.3708, 0.8451, 0.9232], ["Al", 0.0138, 0.7335, 0.7951], ["O", 0.8349, 0.5122, 0.7174], ["Al", 0.5976, 0.1893, 0.7002], ["Al", 0.7878, 0.7904, 0.6246], ["Al", 0.6584, 0.7383, 0.5408], ["O", 0.4451, 0.5283, 0.7174], ["Al", 0.416, 0.5177, 0.8531], ["O", 0.607, 0.3191, 0.8467], ["O", 0.3241, 0.236, 0.7365], ["O", 0.5408, 0.6487, 0.5659], ["N", 0.243, 0.757, 0.8981], ["O", 0.8581, 0.9581, 0.813], ["Al", 0.2619, 0.4247, 0.5979], ["O", 0.9045, 0.1289, 0.6283], ["O", 0.2884, 0.5585, 0.561], ["Al", 0.8036, 0.5161, 0.6598], ["O", 0.007, 0.7563, 0.9537], ["Al", 0.1982, 0.6907, 0.551], ["O", 0.1771, 0.5662, 0.9684], ["O", 0.4218, 0.7293, 0.7549], ["Al", 0.9216, 0.9958, 0.6635], ["Al", 0.9312, 0.0383, 0.7681], ["O", 0.2106, 0.2127, 0.8939], ["O", 0.5563, 0.1919, 0.7568], ["O", 0.9538, 0.274, 0.5563], ["O", 0.0798, 0.0853, 0.7869], ["Al", 0.3584, 0.8629, 0.7321], ["Al", 0.0898, 0.7948, 0.7033], ["O", 0.6273, 0.1154, 0.4612], ["Al", 0.5653, 0.3707, 0.6262], ["O", 0.7533, 0.3301, 0.9048], ["Al", 0.478, 0.9892, 0.5452], ["O", 0.0856, 0.0372, 0.5827], ["Al", 0.6273, 0.9661, 0.9042], ["O", 0.302, 0.1307, 0.6444], ["O", 0.8789, 0.3955, 0.6336], ["O", 0.3631, 0.3844, 0.9801], ["Al", 0.3704, 0.5737, 0.77], ["O", 0.1251, 0.1242, 0.4653], ["O", 0.646, 0.798, 0.8114], ["Al", 0.1602, 0.3625, 0.8727], ["Al", 0.2254, 0.1185, 0.5902], ["N", 0.8723, 0.9058, 0.9839], ["Al", 0.6169, 0.2161, 0.895], ["O", 0.5537, 0.0554, 0.6697], ["Al", 0.9043, 0.8746, 0.9262], ["O", 0.096, 0.5971, 0.8066], ["Al", 0.8207, 0.4271, 0.7687], ["Al", 0.1307, 0.6731, 0.9325], ["Al", 0.107, 0.4638, 0.7762], ["O", 0.9734, 0.3756, 0.7666], ["O", 0.0375, 0.7196, 0.5573], ["O", 0.743, 0.2853, 0.5017], ["O", 0.6306, 0.6288, 0.4658], ["O", 0.8607, 0.1764, 0.7879], ["O", 0.0354, 0.9661, 0.9038], ["O", 0.5589, 0.5562, 0.877], ["O", 0.1235, 0.1176, 0.9823], ["O", 0.3162, 0.2684, 0.4861], ["O", 0.5602, 0.8949, 0.7276], ["Al", 0.3062, 0.3174, 0.7912], ["O", 0.7697, 0.6853, 0.5804], ["Al", 0.5521, 0.6431, 0.6265], ["O", 0.1927, 0.867, 0.7399], ["N", 0.1566, 0.3368, 0.8125], ["O", 0.9544, 0.1949, 0.8601], ["O", 0.8962, 0.4978, 0.5471], ["O", 0.9462, 0.0368, 0.7145], ["O", 0.5399, 0.2689, 0.943], ["Al", 0.9415, 0.112, 0.5712], ["O", 0.2011, 0.6872, 0.6792], ["O", 0.9425, 0.9898, 0.5004], ["O", 0.8109, 0.4695, 0.8253], ["Al", 0.9146, 0.5683, 0.8639], ["N", 0.8011, 0.7555, 0.5025], ["O", 0.252, 0.9966, 0.8476], ["O", 0.7782, 0.5814, 0.8977], ["O", 0.4993, 0.0891, 0.8871], ["O", 0.0368, 0.8776, 0.6529], ["O", 0.8476, 0.6723, 0.6596], ["O", 0.9677, 0.2454, 0.9503], ["O", 0.2595, 0.2735, 0.5748], ["Al", 0.0168, 0.2388, 0.8033], ["O", 0.2149, 0.8022, 0.5944], ["Al", 0.4155, 0.0115, 0.6438], ["O", 0.9446, 0.4089, 0.4673], ["O", 0.4537, 0.4139, 0.5876], ["Al", 0.3448, 0.1116, 0.8726], ["Al", 0.893, 0.662, 0.5427], ["Al", 0.8817, 0.3643, 0.5141], ["Al", 0.4148, 0.1265, 0.7695], ["Al", 0.5795, 0.773, 0.7629], ["N", 0.6164, 0.6616, 0.9704], ["O", 0.3377, 0.6359, 0.8234], ["Al", 0.561, 0.3338, 0.7927], ["O", 0.4559, 0.9365, 0.598], ["O", 0.4596, 0.9582, 0.4893], ["O", 0.6546, 0.0296, 0.9569], ["N", 0.7615, 0.8424, 0.8956], ["O", 0.1083, 0.8431, 0.8207], ["Al", 0.369, 0.2136, 0.5347], ["O", 0.6229, 0.7802, 0.6409], ["Al", 0.9768, 0.4129, 0.5886], ["O", 0.1099, 0.6004, 0.4617], ["O", 0.2534, 0.7455, 0.5017], ["O", 0.524, 0.16, 0.5434], ["O", 0.2847, 0.407, 0.6574], ["Al", 0.6044, 0.5227, 0.7152], ["O", 0.4724, 0.4821, 0.4964], ["O", 0.7902, 0.0867, 0.5508], ["O", 0.0537, 0.6357, 0.8843], ["O", 0.7816, 0.9183, 0.6625], ["Al", 0.1591, 0.8869, 0.8746], ["O", 0.6586, 0.4144, 0.7563], ["O", 0.7386, 0.2406, 0.6886], ["Al", 0.1358, 0.0915, 0.924], ["O", 0.526, 0.8307, 0.9045], ["Al", 0.0559, 0.8638, 0.5937], ["O", 0.2674, 0.4834, 0.878], ["Al", 0.6264, 0.9086, 0.677], ["Al", 0.809, 0.9279, 0.5309], ["Al", 0.2009, 0.6323, 0.8545], ["O", 0.8889, 0.8888, 0.5843], ["Al", 0.8332, 0.1035, 0.8395], ["O", 0.8872, 0.7037, 0.828], ["Al", 0.1923, 0.9645, 0.7912], ["N", 0.2787, 0.9949, 0.9342], ["Al", 0.6508, 0.698, 0.9085], ["N", 0.9657, 0.7524, 0.7393], ["O", 0.0054, 0.4165, 0.8833], ["Al", 0.6947, 0.4546, 0.8706], ["N", 0.6346, 0.5082, 0.6531], ["O", 0.3553, 0.8869, 0.674], ["O", 0.6837, 0.2783, 0.5994], ["O", 0.3205, 0.0656, 0.5491]]}, "definitions": "The barrier for holes is the channel's valence edge less the insulator's, and that for electrons is the insulator's conduction edge less the channel's. By our own rule, the glass's valence edge passes over one filled level for every 20 anions, which in oxides usually puts it 0.2 to 0.7 eV under the highest, and with nitrogen can put it further. Its conduction edge passes over up to as many empty levels that are spread over fewer than ten atoms.", "notes_on_the_results": {"why_null": "On silicon, melts by this potential put the conduction edges of Al₂O₃, AlN and ZrO₂ 0.9 to 1.7 eV below those from internal photoemission. Si₃Ge wasn't compared, but its faces are mostly silicon, so its barriers are left null too where the cations are mostly Al or mostly Zr."}, "run_times": ["r²SCAN and HSE06 on the channel's crystal in our DFT code (8 atoms): 120 s on 16 vCPUs (Intel Xeon).", "melt, quench and vibrations of the glass with PET-MAD, 6 runs (124 atoms): 1,336 to 3,092 s each on 4 vCPUs (AMD EPYC, Intel Xeon).", "r²SCAN relaxation of the glass in our DFT code, 6 runs (124 atoms): 96 to 401 s each on 16 vCPUs (AMD EPYC, Intel Xeon).", "levels of the glass in our DFT code, once with HSE06 and twice with dielectric-dependent PBE0, 6 runs (124 atoms): 102 to 258 s each on 16 vCPUs (AMD EPYC, Intel Xeon).", "melt and quench of the insulator on the channel with PET-MAD, 10 runs (244 atoms): 1,155 to 2,596 s each on 16 vCPUs (AMD EPYC).", "r²SCAN relaxation of the stack in our DFT code, 10 runs (244 atoms): 117 to 360 s each on 16 vCPUs (AMD EPYC, Intel Xeon)."]}